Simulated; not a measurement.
{"formula": "Sc2CrAl3", "space_group": "P6_3/mmc", "property": "magnetocrystalline anisotropy and orbital moments", "method": {"name": "r²SCAN with spin–orbit coupling, in the projected form, by second variation, summed by tetrahedra", "program": "dft", "known_error": "On 20 ferromagnetic metals in our tests, given their measured structures and orders, it had the measured easy direction for 16 and the anisotropy constant within a factor of two for 10, but another order can reverse its sign. r²SCAN has no unique form for spins that can tilt. On 60 random magnets with small cells, in the DFT code but with smearing, older PAW data and coarser k-meshes, the spin–orbit part in its multicollinear form, which we trust less, differed from the projected form's by a median of 21%, and had the other sign for 6. In the projected form, second variation came within 10% of self-consistent runs for 56 of the 58 of those that had both."}, "notes": ["The anisotropy field is 2K/M, the magnetic hardness is √(K/μ₀M²), and the bound on the energy product is for a coercivity as large as that field.", "The anisotropy is for 0 K, and includes the dipolar energy. We haven't tested the orbital moments against measurements.", "The remaining notes are on the crystal's structure and ground state.", "r²SCAN can give a metal moments that are too large, or that the real one lacks, and can choose the wrong order."], "structure": {"cell": {"a": 5.391, "c": 8.559}, "sites": [["Sc", "4f", "1/3", "2/3", 0.0582], ["Cr", "2a", 0, 0, 0], ["Al", "6h", 0.832, 0.664, 0.25]], "relaxed_in": "r²SCAN", "starting_structure": "a calculated one from the Alexandria database"}, "values": {"anisotropy_constant_MJ_per_m3": 0.05, "anisotropy_energy_meV_per_magnetic_atom": 0.033, "easy_axis": "c", "direction_is_clear_of_the_k_point_error": true, "anisotropy_field_T": 0.36, "magnetic_hardness_parameter": 0.72, "bound_on_the_energy_product_kJ_per_m3": 24, "spin_magnetisation_T": 0.35, "orbital_moments_μB": {"spins along c": {"Sc": 0.001, "Cr": -0.014}, "spins along a": {"Sc": 0.002, "Cr": -0.011}}}, "ground_state": {"method": "r²SCAN", "program": "dft", "energy_above_hull_meV_per_atom": 0, "magnetic_order": "ferromagnetic"}, "notes_on_the_results": {"notes": ["Spin–orbit coupling is added to the collinear state by second variation. In r²SCAN the spin moments within atomic spheres are Sc −0.09, Cr 3.15 μB.", "The easy axis is c. Spins at right angles to it, along a, cost 0.0333 meV per magnetic atom more, so K = 0.050 MJ/m³, to within about 0.001 from the k-points and how they are summed.", "In meV per magnetic atom, the energy along a less that along c is made of +0.0158 from spin–orbit coupling in second variation with smearing, −0.0019 from removing the smearing and +0.0195 from the dipolar fields between the atoms (without a sample's shape). Half the change in each element's spin–orbit energy is Sc +0.0116, Cr −0.0047, Al +0.0087. That splits what two elements cause together equally between them, and would add up to the first part if second order were exact.", "Orbital moments are means over a site's atoms, projected on orthogonalised (Löwdin) atomic orbitals, in second variation, and positive where parallel to the atom's spin.", "The dipolar part is summed over the spin density of the run without spin–orbit coupling. It leaves out each atom's field on itself, taking an atom to be all the points that lie nearest to it. With touching spheres as the atoms, it would be +0.0132 meV per magnetic atom, in place of +0.0195.", "In its projected form, r²SCAN sees the spin density only along the direction that is being tested, so a tilt of the spins away from that direction has no exchange field.", "The finest k-mesh has 1,960 points. The directions' energies are summed on it by tetrahedra, which have no smearing but converge more slowly with the k-mesh. The density, the spin and orbital moments and the elements' shares have a Gaussian smearing of 0.1 eV. The PAW data and the cutoff, of 528 eV, are the defaults of the DFT code."]}, "run_times": {"this_property": ["r²SCAN single point (12 atoms, 245 k-points, spin-polarised): 22 s on 4 vCPUs (Intel Xeon).", "NumPy and SciPy, dipolar sum over the spin density: 10 s on 4 vCPUs (Intel Xeon).", "r²SCAN single point with force-theorem magnetic anisotropy, continued from the converged state (12 atoms, 245 k-points, 1,960-point k-mesh for the non-self-consistent bands, spin-polarised): 2.6 min on 4 vCPUs (Intel Xeon).", "Together these used 13 vCPU-minutes."]}}